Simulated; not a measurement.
{"material": "amorphous Ta₀.₈B₀.₂O₂.₃ on Si₃Ge", "family": "amorphous insulators on silicon, germanium and other cubic channels", "design": {"channel": "Si3Ge", "host": "Ta", "guest": "B", "share": 0.2, "nitrogen": 0}, "what": "one cell of amorphous Ta₀.₈B₀.₂O₂.₃", "formula": "Ta24B6O69", "method": "Quenched from the melt with the learned potential PET-MAD, which also gave the vibrations, and relaxed with its cell in r²SCAN (our DFT code). The gap with vibrations is from one snapshot, so its difference from the gap at rest is noisy. A gap is at Γ. It passes over one filled level for every 20 anions, and up to as many empty ones that are spread over fewer than ten atoms. The optical permittivity is from r²SCAN in VASP.", "check_against_measurements": {"summary": "This method failed its check, against internal photoemission from one group on 12 channels and photoemission from seven groups on silicon. Between channels, a change in the insulator's conduction edge over the channel's valence edge was 0.68 eV off (root mean square), where 0.5 was allowed and predicting no change gives 0.70. A change of insulator was 0.69 eV off for electrons, against 0.64, and 0.87 for holes, against 0.92. Without silica, both were about twice as far off as predicting no change. Against internal photoemission, the conduction edges of insulators other than silica lay 0.5 eV too low on silicon, on average, and 0.5 eV too high on germanium. Barriers for holes were 0.7 eV too high on average, and Al₂O₃'s and HfO₂'s on silicon 0.9 to 2.3 eV too high. Nine of the alloy channels weren't compared, SiGe among them. The channel's gap, which the barrier for electrons subtracts, is unchecked, as are the density, the permittivity and the bonds.", "properties": {}}, "caveats": ["By our own rule, a cell is partly crystallised if its cations' strongest Bragg peak is over half a perfect crystal's. Glassy ones have 0.15 to 0.4 of it, and some lie between.", "The hybrid's gaps of these glasses can miss those of real films by about 2 eV either way. Silica's is 9.9 eV against a measured 8.9 (Afanas'ev and Stesmans, 2000)."], "quench_ps": 13.8, "partly_crystallised": false, "density_g_cm3": 6.178, "optical_permittivity_zz": 3.68, "gap_ev": {"r2scan": 4.006, "hse06": 5.105, "dielectric_dependent_pbe0": 6.082, "dielectric_dependent_pbe0_with_vibrations": 5.7}, "cations": {"B": {"anions_around": 3.0, "median_bond_angstrom": 1.374}, "Ta": {"anions_around": 5.583, "median_bond_angstrom": 1.938}}, "largest_force_left_ev_angstrom": 0.056, "structure_from_learned_potential": {"lattice_angstrom": [[11.484, 0.0, 0.0], [0.0, 11.484, 0.0], [0.0, 0.0, 11.484]], "sites_fractional": [["B", 0.1496, 0.1836, 0.5471], ["Ta", 0.7195, 0.744, 0.4194], ["B", 0.9239, 0.8799, 0.1193], ["Ta", 0.0202, 0.6769, 0.4941], ["Ta", 0.2803, 0.6083, 0.398], ["O", 0.2283, 0.8781, 0.1939], ["O", 0.5237, 0.0352, 0.3806], ["Ta", 0.9056, 0.2361, 0.6513], ["O", 0.4761, 0.4829, 0.1078], ["O", 0.1706, 0.0981, 0.8687], ["O", 0.5433, 0.1242, 0.8791], ["O", 0.5651, 0.2644, 0.6806], ["O", 0.3775, 0.6512, 0.278], ["Ta", 0.3824, 0.1047, 0.4198], ["O", 0.5897, 0.6518, 0.3551], ["O", 0.9657, 0.8078, 0.5872], ["O", 0.1597, 0.0703, 0.5851], ["O", 0.6872, 0.8561, 0.2917], ["O", 0.0734, 0.9351, 0.7471], ["O", 0.4117, 0.131, 0.5722], ["O", 0.5797, 0.0184, 0.6848], ["O", 0.8799, 0.7714, 0.1423], ["B", 0.2556, 0.3371, 0.7654], ["O", 0.3914, 0.2361, 0.3168], ["Ta", 0.0282, 0.9637, 0.5817], ["O", 0.5971, 0.3592, 0.9348], ["Ta", 0.8953, 0.4075, 0.3726], ["Ta", 0.5771, 0.6101, 0.6996], ["O", 0.0275, 0.6219, 0.0504], ["O", 0.9168, 0.5243, 0.2359], ["O", 0.7597, 0.506, 0.3965], ["O", 0.9939, 0.1701, 0.7855], ["O", 0.1404, 0.6958, 0.3809], ["O", 0.8198, 0.9364, 0.7778], ["O", 0.3403, 0.9231, 0.97], ["Ta", 0.689, 0.9087, 0.6815], ["Ta", 0.1985, 0.302, 0.3106], ["O", 0.5162, 0.4482, 0.3188], ["O", 0.2718, 0.4434, 0.7114], ["O", 0.1505, 0.3006, 0.8079], ["Ta", 0.1291, 0.6955, 0.9486], ["O", 0.2282, 0.2175, 0.4602], ["O", 0.263, 0.7054, 0.0401], ["O", 0.6718, 0.5227, 0.7921], ["Ta", 0.236, 0.9441, 0.8372], ["Ta", 0.9551, 0.8886, 0.8667], ["Ta", 0.2629, 0.6113, 0.7135], ["O", 0.697, 0.6069, 0.1494], ["Ta", 0.7504, 0.3932, 0.8897], ["O", 0.2397, 0.7756, 0.7911], ["O", 0.7113, 0.1211, 0.2911], ["Ta", 0.459, 0.1471, 0.7355], ["O", 0.0559, 0.9418, 0.4181], ["O", 0.2491, 0.4505, 0.3912], ["O", 0.8935, 0.9308, 0.0139], ["O", 0.1096, 0.8703, 0.9547], ["O", 0.8051, 0.3033, 0.2793], ["Ta", 0.1347, 0.9822, 0.279], ["Ta", 0.5391, 0.6085, 0.1935], ["O", 0.9605, 0.7332, 0.8606], ["O", 0.3362, 0.6431, 0.544], ["O", 0.5169, 0.501, 0.5882], ["O", 0.9114, 0.0674, 0.5883], ["O", 0.9765, 0.526, 0.4741], ["O", 0.6229, 0.2738, 0.1827], ["B", 0.7143, 0.2329, 0.2538], ["O", 0.1267, 0.6393, 0.6148], ["Ta", 0.3591, 0.8344, 0.1024], ["O", 0.2763, 0.9901, 0.3826], ["O", 0.0668, 0.2555, 0.584], ["O", 0.6412, 0.3271, 0.4996], ["O", 0.8291, 0.4954, 0.9897], ["O", 0.8816, 0.3251, 0.5101], ["O", 0.1547, 0.1424, 0.2508], ["O", 0.7127, 0.8733, 0.5238], ["O", 0.6209, 0.7738, 0.736], ["O", 0.4264, 0.6267, 0.7618], ["O", 0.4627, 0.9362, 0.1867], ["Ta", 0.6109, 0.9922, 0.2433], ["B", 0.1059, 0.1884, 0.8222], ["B", 0.6515, 0.2603, 0.6005], ["O", 0.3475, 0.2601, 0.773], ["O", 0.8438, 0.3516, 0.7575], ["O", 0.4938, 0.7297, 0.0967], ["O", 0.6746, 0.6424, 0.5534], ["O", 0.7445, 0.1918, 0.6237], ["O", 0.4493, 0.2344, 0.0625], ["O", 0.8743, 0.7203, 0.3988], ["Ta", 0.8687, 0.6057, 0.1129], ["Ta", 0.6116, 0.1982, 0.0056], ["O", 0.0469, 0.3478, 0.3137], ["Ta", 0.4457, 0.3378, 0.1832], ["O", 0.9983, 0.9383, 0.191], ["Ta", 0.608, 0.4823, 0.4516], ["O", 0.2784, 0.3605, 0.1783], ["O", 0.1677, 0.575, 0.8479], ["O", 0.7701, 0.2413, 0.9641], ["O", 0.3554, 0.0061, 0.7517], ["O", 0.6385, 0.0531, 0.09]]}, "structure_after_r2scan": {"lattice_angstrom": [[11.682, -0.212, -0.262], [-0.212, 10.801, 0.08], [-0.262, 0.08, 11.75]], "sites_fractional": [["B", 0.1517, 0.1839, 0.5539], ["Ta", 0.7244, 0.761, 0.4175], ["B", 0.9318, 0.8727, 0.127], ["Ta", 0.0223, 0.6963, 0.4742], ["Ta", 0.2832, 0.6291, 0.3848], ["O", 0.2275, 0.8746, 0.1953], ["O", 0.5103, 0.9995, 0.4029], ["Ta", 0.9121, 0.2339, 0.6484], ["O", 0.4575, 0.4792, 0.112], ["O", 0.1708, 0.105, 0.8803], ["O", 0.5276, 0.115, 0.8948], ["O", 0.6082, 0.2749, 0.7213], ["O", 0.3761, 0.6786, 0.2651], ["Ta", 0.388, 0.091, 0.439], ["O", 0.5981, 0.6524, 0.3467], ["O", 0.9555, 0.785, 0.599], ["O", 0.1591, 0.0636, 0.5939], ["O", 0.6852, 0.8665, 0.2854], ["O", 0.0658, 0.932, 0.7616], ["O", 0.4336, 0.1531, 0.5799], ["O", 0.5747, 0.0212, 0.6978], ["O", 0.8809, 0.7564, 0.1266], ["B", 0.2715, 0.3559, 0.7606], ["O", 0.3925, 0.2168, 0.3255], ["Ta", 0.0291, 0.947, 0.6], ["O", 0.5867, 0.3642, 0.9377], ["Ta", 0.8945, 0.3986, 0.3651], ["Ta", 0.5802, 0.6325, 0.6803], ["O", 0.0182, 0.5726, 0.0428], ["O", 0.9006, 0.5042, 0.2207], ["O", 0.7597, 0.4879, 0.3918], ["O", 0.0042, 0.1839, 0.7855], ["O", 0.1448, 0.7116, 0.3583], ["O", 0.8253, 0.9501, 0.7888], ["O", 0.3346, 0.9068, 0.976], ["Ta", 0.7089, 0.9561, 0.6675], ["Ta", 0.1948, 0.2939, 0.3213], ["O", 0.5182, 0.4383, 0.3177], ["O", 0.2785, 0.4668, 0.7029], ["O", 0.1702, 0.3138, 0.8036], ["Ta", 0.1166, 0.6711, 0.9561], ["O", 0.2319, 0.2191, 0.4733], ["O", 0.2512, 0.6804, 0.049], ["O", 0.6601, 0.5298, 0.7755], ["Ta", 0.2382, 0.9486, 0.8467], ["Ta", 0.9518, 0.8906, 0.8805], ["Ta", 0.2703, 0.643, 0.6908], ["O", 0.6918, 0.5911, 0.1345], ["Ta", 0.7257, 0.3825, 0.8594], ["O", 0.2537, 0.8078, 0.751], ["O", 0.6482, 0.1528, 0.3161], ["Ta", 0.4668, 0.156, 0.746], ["O", 0.0596, 0.8965, 0.4439], ["O", 0.2538, 0.4594, 0.3814], ["O", 0.9199, 0.9435, 0.028], ["O", 0.1154, 0.8509, 0.9501], ["O", 0.8088, 0.2785, 0.2736], ["Ta", 0.1406, 0.9486, 0.3027], ["Ta", 0.5477, 0.6039, 0.1889], ["O", 0.9372, 0.7255, 0.8854], ["O", 0.3384, 0.6742, 0.528], ["O", 0.511, 0.5198, 0.5666], ["O", 0.9126, 0.0533, 0.5926], ["O", 0.9839, 0.5332, 0.4469], ["O", 0.6297, 0.3001, 0.1673], ["B", 0.6974, 0.245, 0.252], ["O", 0.137, 0.6558, 0.5873], ["Ta", 0.3537, 0.8146, 0.1138], ["O", 0.2744, 0.9664, 0.4116], ["O", 0.0708, 0.2586, 0.5859], ["O", 0.6452, 0.3257, 0.5277], ["O", 0.8099, 0.4822, 0.9642], ["O", 0.882, 0.3116, 0.5047], ["O", 0.1506, 0.1191, 0.277], ["O", 0.7218, 0.8979, 0.5148], ["O", 0.6516, 0.7945, 0.7052], ["O", 0.4356, 0.6596, 0.7364], ["O", 0.4461, 0.9443, 0.1905], ["Ta", 0.5904, 0.9978, 0.2529], ["B", 0.1163, 0.2005, 0.8241], ["B", 0.6656, 0.2549, 0.6236], ["O", 0.3673, 0.2861, 0.77], ["O", 0.8363, 0.3489, 0.7375], ["O", 0.4992, 0.7345, 0.0959], ["O", 0.6863, 0.6421, 0.5404], ["O", 0.7441, 0.1593, 0.628], ["O", 0.4444, 0.2134, 0.0775], ["O", 0.8724, 0.7348, 0.3882], ["Ta", 0.8606, 0.5849, 0.0925], ["Ta", 0.607, 0.2017, 0.012], ["O", 0.0462, 0.3358, 0.319], ["Ta", 0.4333, 0.3253, 0.189], ["O", 0.9978, 0.9148, 0.2168], ["Ta", 0.6113, 0.4794, 0.4511], ["O", 0.2694, 0.3393, 0.1851], ["O", 0.1663, 0.605, 0.8264], ["O", 0.75, 0.2242, 0.938], ["O", 0.349, 0.0312, 0.7631], ["O", 0.643, 0.0589, 0.1117]]}, "run_times": ["r²SCAN and HSE06 on the channel's crystal in our DFT code (8 atoms): 120 s on 16 vCPUs (Intel Xeon).", "melt, quench and vibrations of the glass with PET-MAD, 6 runs (99 atoms): 1,955 to 2,280 s each on 4 vCPUs (AMD EPYC).", "r²SCAN relaxation of the glass in our DFT code, 6 runs (99 atoms): 195 to 463 s each on 16 vCPUs (AMD EPYC).", "levels of the glass in our DFT code, once with HSE06 and twice with dielectric-dependent PBE0, 6 runs (99 atoms): 195 to 840 s each on 16 vCPUs (AMD EPYC, Intel Xeon).", "melt and quench of the insulator on the channel with PET-MAD, 10 runs (216 atoms): 594 to 1,890 s each on 16 vCPUs (AMD EPYC, Intel Xeon).", "r²SCAN relaxation of the stack in our DFT code, 10 runs (216 atoms): 143 to 432 s each on 16 vCPUs (AMD EPYC, Intel Xeon)."]}